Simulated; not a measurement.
{"title": "A matched pair for the selective deposition of Mo: Mo(PhEt)₂, with SiMe₃(NMe₂) as the inhibitor, on Mo(110) and on SiO₂", "precursor": "Mo(PhEt)₂ [bis(ethylbenzene)molybdenum]", "inhibitor": "SiMe₃(NMe₂) [(dimethylamino)trimethylsilane]", "co-reactant": "H₂ [hydrogen]", "series": ["Selective deposition: each precursor, after SiMe₃(NMe₂) [(dimethylamino)trimethylsilane], on two surfaces. The first is bare Mo(110), and the second is amorphous SiO₂ with 4.1 OH per nm²", "Selective deposition: Mo(PhEt)₂ [bis(ethylbenzene)molybdenum], after each inhibitor, on two surfaces. The first is bare Mo(110), and the second is amorphous SiO₂ with 4.1 OH per nm²"], "method": "Plane-wave PAW DFT, on periodic slabs. Learned potentials quenched any glass and proposed the poses and paths, and r²SCAN+rVV10 refined the lowest, so it gives the structures, bond lengths and charges. The other functionals' energies are single points on those structures, with hybrids only where the slab has a gap. A lower pose or path may exist, and only a few sorts of first reaction were searched. On a layer those were up to three sorts at what is left of the surface, and one attack on the inhibitor.", "known_errors": "Such calculations failed our test of whether they predict a measured selectivity. A kinetic rule, which we fixed beforehand, turned their energies into a call of growth on one surface, on the other, or with no selectivity. It was right for 22 of 50 published cases (44%), where always saying “no selectivity” is right for 25. Of the 25 selective cases it got 6 and had 3 backwards, and it called 9 of the other 25 selective. Where all the functionals agreed it was right for 19 of 38. On 24 further cases it got 11, as does that same guess. This tests the slabs, the energies and that rule together, and says nothing of any one energy's accuracy. The simpler comparisons of rates that are given here weren't tested themselves, and neither they nor the methods' agreement should be read as a forecast of whether or where a film grows. Each surface is one small, ideal patch, which is taken to stay as it is. A rate is that of the most reactive site that was found, however scarce, so a face with few such sites can seem as reactive as one with many. Steps, grain boundaries, dirt, later reactions, the precursor's decomposition in the gas and the growth of nuclei are left out, so a ratio of first steps' rates isn't a film's selectivity. This method's transition states missed our check against measurements: r²SCAN+rVV10 put 18 of 19, mostly of small molecules on silicon and metals, lower against the gas than experiments do, and was off by 0.38 eV on average (76% of their mean size, or 3.7 decades in a rate at 250 °C), and rev-vdW-DF2 by 0.30 eV (59%). A second check judged r²SCAN+rVV10's mean errors by pass marks that we fixed beforehand. Its measurements are mostly of small molecules, and its desorptions mostly of weakly bound ones, near 200 K. The 55 free-energy barriers to desorption from metals were 22% off, mostly too high, which passes, but is no better than guessing one value for all (rev-vdW-DF2 was 30% off, mostly too low, and misses). Without Au and Ag r²SCAN+rVV10's error is 32%, which would miss. The 31 on bare oxides and graphite were 18% off, which passes (rev-vdW-DF2 was 29% off, and misses). The 20 prefactors of desorption were 1.5 decades off, mostly too high, which only just passes, but is no better than guessing one value for all. The 16 free-energy barriers to a first reaction on metals were 26% off, mostly too low, which misses (rev-vdW-DF2 was 26% off, mostly too low, and misses). The 14 free-energy barriers to a layer's decomposition on metals were 51% off, mostly too high, which misses, and is no better than guessing one value for all (rev-vdW-DF2 was 50% off, and misses). The worst was four times too high, in a perfect layer that left its fragments no free site, and 3 more layers gave no value. The 10 chances that a precursor reacts at a collision were 4.2 decades off, too high in 8, which misses, and is no better than guessing one value for all (rev-vdW-DF2 was 4.0 decades off, too high in 8, and misses). About half of those references are our estimates from the dose that saturates a face, whereas the calculation is for its best site. The 12 chances that H₂ or CH₄ reacts at a collision with a metal were 1.6 decades off, too high in 12, which passes (rev-vdW-DF2 was 1.0 decades off, too high in 10, and passes). The 43 full layers' densities were 27% off, which misses. On metals the outcome was right for 42 of 43 molecules that react on heating, and 18 of 27 that leave whole, which misses. Another 5 of its slowest cases hadn't ended. No rate was checked for a precursor of Mo, Ru or Hf, on a native oxide, or for any precursor on a layer. The SiO₂ slab isn't in its lowest form. The values here count from the slab as it was prepared, unless they say otherwise.", "definitions": "Energies are electronic ones, in eV, with no zero-point term. A binding energy, a top and a reaction energy count from the surface and the molecule apart, and are negative where they lie lower. A reaction's top is its highest saddle, or what stands in for one, and its products may lie higher still. Its barrier is that top above the whole molecule's bound state, as it's given. No barrier was searched between that state and the gas or a path's start, so the desorption barrier is taken as the binding's size. A reaction's values are those of the site where its path was followed, and its product may lie lower at another. A table of the fastest reaction's rates takes each method's own fastest at each temperature. But on a layer each reaction's way in from the gas was followed too, and gives the top where it's the harder step. A layer's loss counts from the intact layer, with any co-reactant apart. It's that of one of the better-held molecules, so a weaker one may go sooner, and the last ones later. A method that has no value for it is given r²SCAN+rVV10's in the fates. Those and the uptakes are a freshly dosed layer's, before any co-reactant. A star marks what is bound to the surface, and ·H a molecule or ligand that has taken up a hydrogen.", "rates": {"about": "Rates are by transition-state theory, from each named method's energies on r²SCAN+rVV10's structures, with a value for each temperature. The spread is the range of the methods' logarithms. rev-vdW-DF2 and optB88-vdW are close kin, so their agreement shows little. Gases are ideal, with their translation, rigid rotation, symmetry number and spin. Calculated vibrations are r²SCAN+rVV10's harmonic ones, of the whole molecule and of the surface's light atoms that it engages. A small imaginary one counts as real, and any under 50 cm⁻¹ is raised to that. Estimated vibrations come from a rule of ours, which turns a gas's rigid motions into soft vibrations and is fitted to calculated ones, so their prefactors are only typical ones. On 919 calculated states, most of them outside that fit, it misses the free energy's thermal part by 12% on average (about 13-fold in a rate at 280 °C), and by far more with bulky ligands, so it's shifted to match a like calculated state where there is one. For a bulky precursor that is bonded or reacting on an insulator's layer, that shift instead comes from fits of ours to how tightly its structure is held, made on about 4,000 calculated states. With each face left out in turn, they miss those states' thermal part by 5% on average (about threefold in a rate at 250 °C). They're less sure in the most crowded states, and at a top that is no saddle. On a conductor's layer the same fits are used, and are less sure, since they were made on insulators. They're corrected there by half of their mean miss on the clean face, for that precursor or else for others. Every site is taken to cover 0.2 nm², to match the calculated one, to ignore its neighbours and to trap each molecule that strikes it while it's empty. Desorption follows from that by detailed balance. “At once” marks a constant over kT/h, about 10¹³ s⁻¹, where this theory fails and no spread is given. A reaction's rate is how fast an unreacted site is converted for good, if that were its only reaction. A product can fall back until its by-product leaves, or until a further step uses it up, which is assumed to take a second. Only the time that a site spends unreacted is counted, so a rate can exceed that step's. A layer's group that leaves as a molecule counts as lost only once it's in the gas. An H atom that splits off an arriving molecule on a metal is assumed not to return. The rate includes the wait for a molecule, so it can't exceed the collisions, and methods that all reach that limit may still differ on the barrier. Tunnelling, other conformers and a weakly bound molecule's free gliding are left out, so the spread isn't the whole error. These are single steps on an ideal face, and not rates of growth.", "celsius": [150, 250, 350], "pressures_Pa": {"precursor": 10, "inhibitor": 100, "co-reactant": 100}}, "surfaces": {"Mo(110)": {"is": "bare Mo(110)", "work_function_eV": {"r²SCAN+rVV10": 4.74}}, "SiO₂": {"is": "amorphous SiO₂ with 4.1 OH per nm²", "note": "This is one patch of 1.5 nm² of one glass, whose sites differ from each other and from other patches'. It has strained small rings, and hollows about 5 Å deep.", "slab's_band_edges_from_the_vacuum_eV": {"r²SCAN+rVV10": {"highest_filled": -8.15, "lowest_empty": -1.93}, "HSE06-D3(BJ)": {"highest_filled": -9.09, "lowest_empty": -1.75}}}}, "precursor_on_the_clean_surfaces": {"SiO₂": {"cell": "1.45 nm², 101 atoms before the gas, 1×1 k-points and 540 eV", "whole_molecule": {"held_by": "no bond or hydrogen bond, going by distances", "shortest_distances_Å": {"its Mo to the face's H": 2.83}, "bader_charge_of_the_bound_molecule_e": 0.12, "binding_energy_eV": {"r²SCAN+rVV10": -1.25, "rev-vdW-DF2": -1.07, "optB88-vdW": -1.46, "HSE06-D3(BJ)": -1.32, "ωB97M-V": -1.36, "spread": "0.39 eV (31%)"}, "vibrations": "calculated", "desorption": {"log10_prefactor_per_second_at_250_C": 18.4, "log10_rate_constant_per_second": {"r²SCAN+rVV10": [5.3, 7.8, 9.5], "rev-vdW-DF2": [7.4, 9.5, 10.9], "optB88-vdW": [2.8, 5.8, 7.8], "HSE06-D3(BJ)": [4.4, 7.1, 8.9], "ωB97M-V": [4.0, 6.8, 8.6], "spread": [4.6, 3.7, 3.1]}}}, "fastest_reaction_by_r²SCAN+rVV10_at_250_C": {"equation": "O–H* + Mo(PhEt)₂ → O–Mo(PhEt)(PhEt·H)*", "doubts": ["Its top is the highest structure on the lowest way through all that DFT's search calculated, and may be no true saddle.", "Some of these results are doubtful; see the notes after them."], "sort": "addition of the face's O–H to its PhEt ligand and its Mo", "lengths_at_its_top_Å": {"O–H, parting": 2.18, "H–C, forming": 1.13, "Mo–O, forming": 3.33}, "bader_charge_of_the_gas's_atoms_at_its_end_e": 0.81, "reaction_energy_eV": {"r²SCAN+rVV10": -1.13, "rev-vdW-DF2": -1.01, "optB88-vdW": -1.49, "HSE06-D3(BJ)": -1.05, "spread": "0.48 eV (42%)"}, "vibrations": "calculated", "log10_prefactor_per_second_at_250_C": 12.7, "notes_on_the_results": {"doubts": ["An approximate top stands in for its transition state, so its rate is rough. By r²SCAN+rVV10 at 250 °C its product mostly falls back, so its rate rests on the assumed further step, and would be higher if that is quicker.", "Its reaction energy is that of a lower form of the product, to which no way was calculated."]}}, "other_reactions": [{"equation": "Mo(PhEt)₂ → Mo(PhEt)* + PhEt", "doubts": ["Some of these results are doubtful; see the notes after them."], "r²SCAN+rVV10": {"reaction_energy_with_the_by_product_in_the_gas_eV": 1.58}, "notes_on_the_results": {"doubts": ["Its top is a constrained structure, and no saddle."]}}]}}, "inhibitor_on_the_clean_surfaces": {"Mo(110)": {"cell": "1.12 nm², 64 atoms before the gas, 3×3 k-points and 510 eV", "whole_molecule": {"held_by": "1 bond between its N and the face's Mo", "shortest_distances_Å": {"its N to the face's Mo": 2.45}, "its_most_stretched_bond": "Si–N, by 5%", "bader_charge_of_the_bound_molecule_e": -0.12, "binding_energy_eV": {"r²SCAN+rVV10": -1.33, "rev-vdW-DF2": -1.1, "optB88-vdW": -1.15, "spread": "0.23 eV (17%)"}, "vibrations": "calculated", "desorption": {"log10_prefactor_per_second_at_250_C": 18.6, "log10_rate_constant_per_second": {"r²SCAN+rVV10": [3.2, 6.1, 8.1], "rev-vdW-DF2": [5.9, 8.4, 10.0], "optB88-vdW": [5.3, 7.9, 9.6], "spread": [2.7, 2.3, 1.9]}}}, "fastest_reaction_by_r²SCAN+rVV10_at_250_C": {"equation": "SiMe₃(NMe₂) → C₅H₁₄NSi* + H*, by C–H scission", "doubts": ["Some of these results are doubtful; see the notes after them."], "sort": "scission of one of its C–H bonds", "lengths_at_its_top_Å": {"C–H, parting": 1.43}, "bader_charge_of_the_gas's_atoms_at_its_end_e": -1.11, "reaction_energy_eV": {"r²SCAN+rVV10": -2.35, "rev-vdW-DF2": -2.03, "optB88-vdW": -1.97, "spread": "0.38 eV (16%)"}, "vibrations": "calculated", "log10_prefactor_per_second_at_250_C": 12.0, "notes_on_the_results": {"doubts": ["Its reaction energy is that of a lower form of the product, to which no way was calculated."]}}, "other_reactions": [{"equation": "SiMe₃(NMe₂) → SiC₄H₁₂N* + CH₃*", "doubts": ["Some of these results are doubtful; see the notes after them."], "r²SCAN+rVV10": {"reaction_energy_eV": -2.36}, "notes_on_the_results": {"doubts": ["Its reaction energy is that of a lower form of the product, to which no way was calculated."]}}, {"equation": "SiMe₃(NMe₂) → SiMe₃* + NMe₂*", "doubts": ["Some of these results are doubtful; see the notes after them."], "r²SCAN+rVV10": {"reaction_energy_eV": -2.42}, "notes_on_the_results": {"doubts": ["No path was found.", "On its path the molecule comes near its periodic image, so the values include that contact."]}}]}, "SiO₂": {"cell": "1.45 nm², 101 atoms before the gas, 1×1 k-points and 540 eV", "whole_molecule": {"held_by": "1 hydrogen bond between its N and the face's H", "shortest_distances_Å": {"its N to the face's H": 1.61}, "its_most_stretched_bond": "Si–N, by 3%", "bader_charge_of_the_bound_molecule_e": 0.12, "binding_energy_eV": {"r²SCAN+rVV10": -1.08, "rev-vdW-DF2": -1.06, "optB88-vdW": -1.3, "HSE06-D3(BJ)": -1.18, "ωB97M-V": -1.06, "spread": "0.24 eV (22%)"}, "vibrations": "calculated", "desorption": {"log10_prefactor_per_second_at_250_C": 18.4, "log10_rate_constant_per_second": {"r²SCAN+rVV10": [6.5, 8.8, 10.3], "rev-vdW-DF2": [6.8, 9.0, 10.5], "optB88-vdW": [4.0, 6.7, 8.6], "HSE06-D3(BJ)": [5.4, 7.9, 9.6], "ωB97M-V": [6.9, 9.1, 10.6], "spread": [2.9, 2.4, 2.0]}}}, "fastest_reaction_by_r²SCAN+rVV10_at_250_C": {"equation": "O–H* + SiMe₃(NMe₂) → O–SiMe₃* + HNMe₂", "doubts": ["Some of these results are doubtful; see the notes after them."], "sort": "exchange of its NMe₂ with the face's O–H", "lengths_at_its_top_Å": {"O–H, parting": 2.16, "H–N, forming": 1.02, "Si–O, forming": 1.93}, "reaction_energy_with_the_by_product_in_the_gas_eV": {"r²SCAN+rVV10": -0.99, "rev-vdW-DF2": -0.92, "optB88-vdW": -1.02, "HSE06-D3(BJ)": -1.01, "ωB97M-V": -1.0, "spread": "0.10 eV (10%)"}, "desorption_barrier_of_the_by_product_eV": {"r²SCAN+rVV10": 0.51, "rev-vdW-DF2": 0.47, "optB88-vdW": 0.66, "HSE06-D3(BJ)": 0.54, "ωB97M-V": 0.54, "spread": "0.19 eV (37%)"}, "vibrations": "calculated", "log10_prefactor_per_second_at_250_C": 12.1, "notes_on_the_results": {"doubts": ["An approximate top stands in for its transition state, so its rate is rough.", "Its top is a saddle that a separate search of ours found, and wasn't converged again here."]}}}}, "inhibitor_layers": {"Mo(110)": {"form": "a layer of SiC₅H₁₄N from SiMe₃(NMe₂), held by C–Mo and N–Mo bonds (SiMe₃(NMe₂) → SiC₅H₁₄N* + ½ H₂)", "molecules_in_the_cell": 3, "molecules_per_nm2": 2.0, "height_Å": 5.5, "bonds_to_the_face": {"C–Mo": {"for_each_molecule": 2.3, "mean_Å": 2.36}, "N–Mo": {"for_each_molecule": 1.0, "mean_Å": 2.44}}, "share_of_the_face_hidden_from_above": 0.82, "widest_opening_from_above_Å": 1.9, "widest_opening_with_one_missing_Å": 7.2, "energy_of_adding_the_first_eV": {"r²SCAN+rVV10": -1.64, "rev-vdW-DF2": -1.46, "optB88-vdW": -1.42, "spread": "0.22 eV (13%)"}, "loss_by_heat": {"equation": "C₅H₁₄NSi* → CH₂* + C₄H₁₂NSi*", "doubts": ["Only the scission of one of each molecule's Si–C bonds was searched. Its other bonds may part far sooner.", "Some of these results are doubtful; see the notes after them."], "reaction_energy_eV": {"r²SCAN+rVV10": -0.34, "rev-vdW-DF2": -0.27, "optB88-vdW": -0.13, "spread": "0.21 eV (62%)"}, "vibrations": "calculated and estimated", "log10_rate_of_crossing_its_top_per_molecule_per_second": {"r²SCAN+rVV10": [9.5, 10.1, 10.5], "rev-vdW-DF2": [9.8, 10.3, 10.7], "optB88-vdW": [8.6, 9.4, 9.9], "spread": [1.2, 0.9, 0.8]}, "notes_on_the_results": {"doubts": ["By r²SCAN+rVV10 at 250 °C its product mostly falls back, so its rate of crossing is an upper limit on its decomposing by this path.", "In C₅H₁₄NSi* → CH₂* + C₄H₁₂NSi* nothing was followed to the gas. Its products lie where the path ended, which may be far above their lowest places. So the molecule may decompose nearly as fast as it crosses that top."]}}, "loss_by_H₂": {"equation": "C₅H₁₄NSi* + H₂ → SiMe₃(NMe₂) + H*", "doubts": ["Some of these results are doubtful; see the notes after them."], "reaction_energy_with_the_by_product_in_the_gas_eV": {"r²SCAN+rVV10": 0.46, "rev-vdW-DF2": 0.46, "optB88-vdW": 0.58, "spread": "0.12 eV (26%)"}, "vibrations": "calculated", "notes_on_the_results": {"doubts": ["This is of H₂'s binding. The bound molecule has a bond far longer than in the gas (H–H, by 25%), so it's only loosely called whole.", "The layer is crowded, in that its weakest molecule gains 0.4 eV less than a lone one in r²SCAN+rVV10. Any one molecule's loss can relieve that, so a fast loss may only thin the layer."]}}}, "SiO₂": {"form": "a layer of SiC₃H₉ from SiMe₃(NMe₂), held by Si–O bonds, in place of some of the face's H (SiMe₃(NMe₂) + H* → SiC₃H₉* + C₂H₇N)", "molecules_in_the_cell": 4, "molecules_per_nm2": 2.8, "height_Å": 3.1, "bonds_to_the_face": {"Si–O": {"for_each_molecule": 1.0, "mean_Å": 1.67}}, "share_of_the_face_hidden_from_above": 0.79, "widest_opening_from_above_Å": 3.2, "widest_opening_with_one_missing_Å": 5.1, "face's_protons_left_in_the_cell": {"O–H": 2}, "energy_of_adding_the_first_eV": {"r²SCAN+rVV10": -1.06, "rev-vdW-DF2": -0.97, "optB88-vdW": -1.11, "HSE06-D3(BJ)": -1.12, "ωB97M-V": -1.06, "spread": "0.15 eV (14%)"}, "loss_by_heat": {"equation": "C₃H₉OSi* + H* → C₃H₁₀OSi", "doubts": ["Some of these results are doubtful; see the notes after them."], "reaction_energy_with_the_by_product_in_the_gas_eV": {"r²SCAN+rVV10": 2.16, "rev-vdW-DF2": 1.95, "optB88-vdW": 2.21, "HSE06-D3(BJ)": 2.31, "ωB97M-V": 2.17, "spread": "0.36 eV (17%)"}, "vibrations": "calculated and estimated", "log10_rate_per_molecule_per_second": {"r²SCAN+rVV10": [-5.6, -1.4, 1.1], "rev-vdW-DF2": [-3.7, -0.4, 1.9], "optB88-vdW": [-6.0, -1.5, 1.2], "HSE06-D3(BJ)": [-7.2, -2.5, 0.2], "ωB97M-V": [-5.7, -1.7, 0.8], "spread": [3.5, 2.1, 1.7]}, "notes_on_the_results": {"doubts": ["Its top has no imaginary vibration among the atoms that were moved, so it's very flat, or needs more of the face to move.", "A path with a saddle 0.28 eV lower was passed over, for its poorer product or its other stages.", "The step C₃H₉OSi* + H* → C₃H₁₀OSi uses up a cell's 2 remaining acidic H, so by itself it can take at most 2 of its 4 molecules, and only thins the layer.", "The layer is crowded, in that its weakest molecule gains 0.4 eV less than a lone one in r²SCAN+rVV10. Any one molecule's loss can relieve that, so a fast loss may only thin the layer."]}}, "loss_by_H₂": {"equation": "C₃H₉Si* + H₂ → C₃H₁₀Si + H*", "doubts": ["Some of these results are doubtful; see the notes after them."], "reaction_energy_with_the_by_product_in_the_gas_eV": {"rev-vdW-DF2": 1.13, "optB88-vdW": 1.4, "HSE06-D3(BJ)": 1.21, "ωB97M-V": 1.29}, "vibrations": "calculated", "notes_on_the_results": {"doubts": ["The layer is crowded, in that its weakest molecule gains 0.4 eV less than a lone one in r²SCAN+rVV10. Any one molecule's loss can relieve that, so a fast loss may only thin the layer."]}}}}, "precursor_on_a_full_layer": {"Mo(110)": {"note": "These take the layer as given, though r²SCAN+rVV10 doesn't show it to stay at 150 or 250 or 350 °C.", "cell": "1.54 nm², with 151 atoms in the slab and its layer, 2×2 k-points and a cutoff of 510 eV", "not_searched": ["No attack on the inhibitor was searched, since none of the usual sorts suits it and this precursor.", "The products of scission of its Mo–PhEt bond didn't keep their bonds as DFT relaxed them."], "whole_molecule": {"held_by": "no bond or hydrogen bond, going by distances", "shortest_distances_Å": {"its H to an inhibitor's H": 2.06}, "height_of_its_Mo_above_the_undisturbed_layer's_highest_heavy_atom_Å": 2.7, "bader_charge_of_the_bound_molecule_e": 0.01, "binding_energy_eV": {"r²SCAN+rVV10": -0.75, "rev-vdW-DF2": -0.64, "optB88-vdW": -0.94, "spread": "0.30 eV (40%)"}, "vibrations": "estimated", "desorption": {"log10_prefactor_per_second_at_250_C": 18.4, "log10_rate_constant_per_second": {"r²SCAN+rVV10": [10.8, 12.3, "at once"], "rev-vdW-DF2": [12.1, "at once", "at once"], "optB88-vdW": [8.5, 10.5, 11.7], "spread": [3.6, null, null]}}}, "fastest_reaction_by_r²SCAN+rVV10_at_250_C": {"equation": "Mo(PhEt)₂ → C₁₆H₁₉Mo* + H*, by C–H scission", "doubts": ["Some of these results are doubtful; see the notes after them."], "sort": "scission of one of its C–H bonds", "lengths_at_its_top_Å": {"C–H, parting": 1.49}, "reaction_energy_eV": {"r²SCAN+rVV10": -0.78, "optB88-vdW": -0.73}, "vibrations": "estimated", "log10_prefactor_per_second_at_250_C": 12.4, "notes_on_the_results": {"doubts": ["By r²SCAN+rVV10 at 250 °C its H could return within a second, so its rate holds only if that H is carried off.", "Its saddle wasn't followed down to the reactants and the products."]}}}, "SiO₂": {"note": "These take the layer as given, though r²SCAN+rVV10 doesn't show it to stay at 350 °C.", "cell": "1.45 nm², with 149 atoms in the slab and its layer, 1×1 k-points and a cutoff of 540 eV", "not_searched": ["No attack on the inhibitor was searched, since none of the usual sorts suits it and this precursor.", "The clean face's reaction Mo(PhEt)₂ → Mo(PhEt)* + PhEt wasn't searched here."], "whole_molecule": {"held_by": "no bond or hydrogen bond, going by distances", "shortest_distances_Å": {"its H to the face's O": 2.5}, "height_of_its_Mo_above_the_undisturbed_layer's_highest_heavy_atom_Å": 1.8, "bader_charge_of_the_bound_molecule_e": 0.01, "binding_energy_eV": {"r²SCAN+rVV10": -0.72, "rev-vdW-DF2": -0.61, "optB88-vdW": -0.97, "HSE06-D3(BJ)": -0.76, "spread": "0.36 eV (50%)"}, "vibrations": "estimated", "desorption": {"log10_prefactor_per_second_at_250_C": 18.4, "log10_rate_constant_per_second": {"r²SCAN+rVV10": [11.2, 12.6, "at once"], "rev-vdW-DF2": [12.4, "at once", "at once"], "optB88-vdW": [8.2, 10.1, 11.5], "HSE06-D3(BJ)": [10.7, 12.2, "at once"], "spread": [4.2, null, null]}}}, "fastest_reaction_by_r²SCAN+rVV10_at_250_C": {"equation": "O–H* + Mo(PhEt)₂ → O–Mo(PhEt)(PhEt·H)*", "doubts": ["Some of these results are doubtful; see the notes after them."], "sort": "addition of the face's O–H to its PhEt ligand and its Mo", "lengths_at_its_top_Å": {"O–H, parting": 1.5, "H–C, forming": 1.74, "Mo–O, forming": 2.42}, "reaction_energy_eV": {"r²SCAN+rVV10": 2.4, "rev-vdW-DF2": 2.7, "optB88-vdW": 2.13, "HSE06-D3(BJ)": 2.7, "spread": "0.57 eV (24%)"}, "vibrations": "estimated", "log10_prefactor_per_second_at_250_C": 12.5, "notes_on_the_results": {"doubts": ["By r²SCAN+rVV10 at 250 °C its product mostly falls back, so its rate rests on the assumed further step, and would be higher if that is quicker.", "Its saddle wasn't followed down to the reactants and the products."]}}}}, "precursor_on_a_layer_with_one_molecule_missing": {"Mo(110)": {"note": "These take the layer as given, though r²SCAN+rVV10 doesn't show it to stay at 150 or 250 or 350 °C.", "cell": "1.54 nm², with 130 atoms in the slab and its layer, 2×2 k-points and a cutoff of 510 eV", "not_searched": ["No further reaction was searched, since in the learned potential the precursor reacts freely with the face itself."], "whole_molecule": {"held_by": "bonding of its Mo to the face's Mo, bonding of its C to the face's Mo and bonding of its H to the face's Mo", "shortest_distances_Å": {"its C to the face's Mo": 2.2, "its Mo to the face's Mo": 2.55}, "height_of_its_Mo_above_the_undisturbed_layer's_highest_heavy_atom_Å": -2.7, "bader_charge_of_the_bound_molecule_e": -1.22, "binding_energy_eV": {"r²SCAN+rVV10": -3.22, "rev-vdW-DF2": -2.81, "optB88-vdW": -2.87, "spread": "0.41 eV (13%)"}, "vibrations": "estimated", "desorption": {"log10_prefactor_per_second_at_250_C": 19.2, "log10_rate_constant_per_second": {"r²SCAN+rVV10": [-19.3, -11.9, -7.0], "rev-vdW-DF2": [-14.5, -8.0, -3.7], "optB88-vdW": [-15.2, -8.6, -4.1], "spread": [4.8, 3.9, 3.3]}}}, "fastest_reaction_by_r²SCAN+rVV10_at_250_C": {"equation": "Mo(PhEt)₂ → C₁₆H₁₉Mo* + H*, by C–H scission", "sort": "scission of one of its C–H bonds", "lengths_at_its_top_Å": {"C–H, parting": 1.49}, "reaction_energy_eV": {"r²SCAN+rVV10": -3.51, "rev-vdW-DF2": -3.06, "optB88-vdW": -3.12, "spread": "0.45 eV (13%)"}, "vibrations": "estimated", "log10_prefactor_per_second_at_250_C": 12.7}}, "SiO₂": {"note": "These take the layer as given, though r²SCAN+rVV10 doesn't show it to stay at 350 °C.", "cell": "1.45 nm², with 137 atoms in the slab and its layer, 1×1 k-points and a cutoff of 540 eV", "not_searched": ["No attack on the inhibitor was searched, since none of the usual sorts suits it and this precursor.", "The clean face's reaction Mo(PhEt)₂ → Mo(PhEt)* + PhEt wasn't searched here."], "whole_molecule": {"held_by": "no bond or hydrogen bond, going by distances", "shortest_distances_Å": {"its H to an inhibitor's H": 2.17}, "height_of_its_Mo_above_the_undisturbed_layer's_highest_heavy_atom_Å": 1.2, "bader_charge_of_the_bound_molecule_e": 0.02, "binding_energy_eV": {"r²SCAN+rVV10": -0.87, "rev-vdW-DF2": -0.78, "optB88-vdW": -1.17, "HSE06-D3(BJ)": -0.94, "ωB97M-V": -0.99, "spread": "0.39 eV (45%)"}, "vibrations": "estimated", "desorption": {"log10_prefactor_per_second_at_250_C": 18.4, "log10_rate_constant_per_second": {"r²SCAN+rVV10": [9.4, 11.2, 12.3], "rev-vdW-DF2": [10.5, 12.1, 13.1], "optB88-vdW": [5.8, 8.3, 9.9], "HSE06-D3(BJ)": [8.6, 10.5, 11.7], "ωB97M-V": [8.0, 10.0, 11.3], "spread": [4.7, 3.8, 3.2]}}}}}, "comparison": {"about": "These are calculated steps on ideal slabs, and no forecast of whether or where a film grows, even where the methods agree. A rule that we built on such steps called 22 of 50 published cases of selective deposition rightly (44%), where always saying “no selectivity” gets 25. What follows comes from the same states as the rates above. The precursor's uptake is how often an empty site gains it for at least a second. Where the bound molecule stays that long, every collision is assumed to count, less any that a calculated saddle before that state turns back. Otherwise it's the collisions times the chance of its likeliest reaction that leaves its central atom there. It has a range where a product can fall back or carry that atom off, or where the whole molecule, if it ignored its neighbours, would fill most sites but leaves within a second, as the further step that uses that state up takes a second or no time. Where r²SCAN+rVV10 has a by-product leave within that second, its calculated exit is the further step, and gives no range. By our own criterion the inhibitor stays where a lone molecule takes the layer's form within 100 s at 100 Pa, and then can't return to the gas within a second. A form that loses an H to a metal, or an acidic one to a bare metallic nitride's N or a metal's adsorbed O (whose hop to the metal is assumed), stays instead unless it's over 0.2 eV uphill in free energy, with that H adsorbed or gone as H₂ at 0.1 Pa, and always where we lack the H's energy. The layer is then taken to be complete, unless heat removes one of its molecules, or takes one over the top of a scission on a metal (other than a β hydrogen's), within a second, which may only thin it, and the precursor then has no rate. Nor has it where a form that wouldn't last crosses such a top, or loses one of two fragments other than H, sooner than it returns to the gas. Otherwise, where no form stays the surface is taken to be clean, though a few molecules may still break there, and where only another form does, whose layer wasn't calculated, the precursor has no rate. A layer is full by our own cut-off on what a further molecule gains, and a missing molecule's site is as it was before the inhibitor came. Further bonds, cross-links and reactions of a molecule's leftover ligands are left out, and only a few sorts of loss were searched. A form that has given off a by-product is assumed not to return, though on a hydroxylated oxide it might, by taking a neighbouring OH's proton.", "the_inhibitor's_fate": {"Mo(110)": {"note": "These leave out a possible way of decomposing, which wasn't searched.", "r²SCAN+rVV10": ["thins or decomposes", "thins or decomposes", "thins or decomposes"], "rev-vdW-DF2": ["thins or decomposes", "thins or decomposes", "thins or decomposes"], "optB88-vdW": ["thins or decomposes", "thins or decomposes", "thins or decomposes"]}, "SiO₂": {"r²SCAN+rVV10": ["stays", "stays", "is thinned by heat"], "rev-vdW-DF2": ["stays", "stays", "is thinned by heat"], "optB88-vdW": ["stays", "stays", "is thinned by heat"], "HSE06-D3(BJ)": ["stays", "stays", "is thinned by heat"], "ωB97M-V": ["stays", "stays", "is thinned by heat"]}}, "log10_of_the_precursor's_uptake_on_Mo(110)_over_that_on_SiO₂": {"without the inhibitor": {"r²SCAN+rVV10": ["5.9 to 7.4", "5.9 to 9.7", "5.9 to 11.3"], "rev-vdW-DF2": ["6.5 to 8.9", "6.4 to 10.9", "6.3 to 12.3"], "optB88-vdW": ["0.0 to 3.2", "2.0 to 6.3", "2.6 to 8.4"], "spread": [6.5, 4.6, 3.9]}}, "at_250_C": {"without the inhibitor": "By r²SCAN+rVV10, on Mo(110) the precursor binds by 4.0 eV and stays, and is assumed to be taken up at every collision, which is an upper limit, as any barrier on its way in is left out. On Mo(110) its bound state already has a bond far longer than in the gas, and so is partly reacted. On SiO₂ the precursor is taken up by reacting (O–H* + Mo(PhEt)₂ → O–Mo(PhEt)(PhEt·H)*), at very roughly 10^-6 s⁻¹, or at very roughly 10^-2 s⁻¹ if that product, which can fall back, is used up at once. On SiO₂ the top is approximate, so the rate is rough. On SiO₂ that reaction may have an easier way than the one that is given, so the rate may be too low. Its calculated uptake is at least tenfold faster on Mo(110) by all 3 methods."}}}